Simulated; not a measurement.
{"formula": "Mg3(AsO4)2", "space_group": "P2_1/c", "property": "Raman spectrum", "method": {"name": "harmonic modes at Γ, from force constants, Born charges and Raman tensors by perturbation theory in r²SCAN, with Placzek's formula for a powder's areas at 532 nm and 300 K, off resonance", "program": "The DFT code, with our own scripts for the modes, their symmetries and their areas", "known_error": "In our tests on 40 insulators, half of 110 measured Raman lines were met within 1.4%, and nine in ten within 7%; the line of largest area was the one that is measured strongest in 8 of 10 crystals (whose spectra we took from memory), and no efficiency was set against a measured one."}, "notes": ["Strongest means of largest area. Widths aren't calculated, and a narrow line may stand taller.", "Only a few kinds of bond are examined in naming a mode's motion, so it may also stretch others.", "The remaining notes are on the crystal's structure and ground state.", "The gap in r²SCAN is typically 20 to 30% too narrow, by our tests."], "caution": "The crystal's structure or ground state is in some doubt; see the notes after the results.", "values": {"lines_allowed_by_symmetry": 36, "strongest_line_cm-1": 878, "strongest_line_percent_of_area": 27, "strongest_line_efficiency_1e-9_per_cm_per_sr": 66, "total_efficiency_1e-9_per_cm_per_sr": 250, "lines": [{"frequency_cm-1": 104, "symmetry": "Bg", "area_percent_of_strongest": "<1", "kinetic_energy_and_motion": "O 42%, As 40%, Mg 18%; shifts AsO₄ groups"}, {"frequency_cm-1": 113, "symmetry": "Ag", "area_percent_of_strongest": 12, "kinetic_energy_and_motion": "As 49%, O 37%; shifts AsO₄ groups"}, {"frequency_cm-1": 119, "symmetry": "Ag", "area_percent_of_strongest": 2, "kinetic_energy_and_motion": "As 51%, O 37%; shifts AsO₄ groups"}, {"frequency_cm-1": 139, "symmetry": "Bg", "area_percent_of_strongest": "<1", "kinetic_energy_and_motion": "As 54%, O 38%; shifts AsO₄ groups"}, {"frequency_cm-1": 144, "symmetry": "Ag", "area_percent_of_strongest": 10, "kinetic_energy_and_motion": "As 48%, O 41%; shifts AsO₄ groups"}, {"frequency_cm-1": 162, "symmetry": "Bg", "area_percent_of_strongest": "<1", "kinetic_energy_and_motion": "O 62%, As 36%"}, {"frequency_cm-1": 175, "symmetry": "Ag", "area_percent_of_strongest": 5, "kinetic_energy_and_motion": "O 97%; turns AsO₄ groups"}, {"frequency_cm-1": 207, "symmetry": "Bg", "area_percent_of_strongest": "<1", "kinetic_energy_and_motion": "O 67%, As 28%"}, {"frequency_cm-1": 225, "symmetry": "Ag", "area_percent_of_strongest": 2, "kinetic_energy_and_motion": "O 78%, Mg 18%; turns AsO₄ groups"}, {"frequency_cm-1": 232, "symmetry": "Bg", "area_percent_of_strongest": "<1", "kinetic_energy_and_motion": "Mg 47%, O 44%"}, {"frequency_cm-1": 258, "symmetry": "Ag", "area_percent_of_strongest": 4, "kinetic_energy_and_motion": "O 57%, Mg 35%; stretches Mg–O"}, {"frequency_cm-1": 261, "symmetry": "Bg", "area_percent_of_strongest": "<1", "kinetic_energy_and_motion": "O 81%, Mg 15%; turns AsO₄ groups"}, {"frequency_cm-1": 304, "symmetry": "Bg", "area_percent_of_strongest": 8, "kinetic_energy_and_motion": "O 48%, Mg 40%"}, {"frequency_cm-1": 304, "symmetry": "Ag", "area_percent_of_strongest": 9, "kinetic_energy_and_motion": "O 63%, Mg 32%"}, {"frequency_cm-1": 316, "symmetry": "Ag", "area_percent_of_strongest": 4, "kinetic_energy_and_motion": "Mg 46%, O 39%"}, {"frequency_cm-1": 325, "symmetry": "Bg", "area_percent_of_strongest": "<1", "kinetic_energy_and_motion": "O 86%; stretches Mg–O"}, {"frequency_cm-1": 350, "symmetry": "Ag", "area_percent_of_strongest": 14, "kinetic_energy_and_motion": "O 80%; bends AsO₄ groups"}, {"frequency_cm-1": 355, "symmetry": "Bg", "area_percent_of_strongest": 3, "kinetic_energy_and_motion": "O 69%, Mg 17%; bends AsO₄ groups"}, {"frequency_cm-1": 389, "symmetry": "Ag", "area_percent_of_strongest": 19, "kinetic_energy_and_motion": "O 77%, As 22%; bends AsO₄ groups"}, {"frequency_cm-1": 407, "symmetry": "Bg", "area_percent_of_strongest": 1, "kinetic_energy_and_motion": "O 51%, Mg 37%; stretches Mg–O"}, {"frequency_cm-1": 445, "symmetry": "Bg", "area_percent_of_strongest": 2, "kinetic_energy_and_motion": "Mg 44%, O 39%, As 17%"}, {"frequency_cm-1": 453, "symmetry": "Ag", "area_percent_of_strongest": 4, "kinetic_energy_and_motion": "O 66%, Mg 30%; stretches Mg–O"}, {"frequency_cm-1": 467, "symmetry": "Ag", "area_percent_of_strongest": 4, "kinetic_energy_and_motion": "Mg 68%, O 21%; stretches Mg–O"}, {"frequency_cm-1": 468, "symmetry": "Bg", "area_percent_of_strongest": 1, "kinetic_energy_and_motion": "O 76%, Mg 23%; stretches Mg–O"}, {"frequency_cm-1": 492, "symmetry": "Ag", "area_percent_of_strongest": 1, "kinetic_energy_and_motion": "O 81%, As 18%; bends AsO₄ groups"}, {"frequency_cm-1": 512, "symmetry": "Ag", "area_percent_of_strongest": 6, "kinetic_energy_and_motion": "O 75%, Mg 18%; bends AsO₄ groups"}, {"frequency_cm-1": 524, "symmetry": "Bg", "area_percent_of_strongest": 5, "kinetic_energy_and_motion": "O 81%, Mg 16%; bends AsO₄ groups"}, {"frequency_cm-1": 532, "symmetry": "Bg", "area_percent_of_strongest": 3, "kinetic_energy_and_motion": "O 74%, Mg 17%; bends AsO₄ groups"}, {"frequency_cm-1": 782, "symmetry": "Ag", "area_percent_of_strongest": 28, "kinetic_energy_and_motion": "O 83%, As 16%; stretches As–O antisymmetrically"}, {"frequency_cm-1": 837, "symmetry": "Bg", "area_percent_of_strongest": 8, "kinetic_energy_and_motion": "O 85%; stretches As–O"}, {"frequency_cm-1": 845, "symmetry": "Ag", "area_percent_of_strongest": 63, "kinetic_energy_and_motion": "O 86%; stretches As–O"}, {"frequency_cm-1": 849, "symmetry": "Bg", "area_percent_of_strongest": "<1", "kinetic_energy_and_motion": "O 81%, As 18%; stretches As–O antisymmetrically"}, {"frequency_cm-1": 878, "symmetry": "Ag", "area_percent_of_strongest": 100, "kinetic_energy_and_motion": "O 91%; stretches As–O"}, {"frequency_cm-1": 901, "symmetry": "Bg", "area_percent_of_strongest": 1, "kinetic_energy_and_motion": "O 90%; stretches As–O"}, {"frequency_cm-1": 905, "symmetry": "Ag", "area_percent_of_strongest": 43, "kinetic_energy_and_motion": "O 90%; stretches As–O"}, {"frequency_cm-1": 933, "symmetry": "Bg", "area_percent_of_strongest": 11, "kinetic_energy_and_motion": "O 84%, As 15%; stretches As–O antisymmetrically"}], "optical_modes_by_where_symmetry_allows_them": {"Raman": "18Ag + 18Bg", "infrared": "20Au + 19Bu"}, "mean_electronic_permittivity": 2.62}, "structure": {"cell": {"a": 5.313, "b": 8.326, "c": 9.012, "beta": 120.39}, "sites": [["Mg", "2a", 0, 0, 0], ["Mg", "4e", 0.0028, 0.1428, 0.6033], ["As", "4e", 0.349, 0.6961, 0.3054], ["O", "4e", 0.1727, 0.6244, 0.7413], ["O", "4e", 0.2014, 0.5654, 0.1403], ["O", "4e", 0.2652, 0.6474, 0.4573], ["O", "4e", 0.2899, 0.199, 0.115]], "relaxed_in": "r²SCAN", "starting_structure": "a calculated one from the Materials Project"}, "ground_state": {"method": "r²SCAN", "program": "dft", "energy_above_hull_meV_per_atom": 7, "magnetic_order": "none"}, "notes_on_the_results": {"notes": ["In the vibration at 878 cm⁻¹, with the largest move of an atom taken as 0.1 Å, the first-order changes of length include −0.02 to +0.11 Å for As–O (1.67 to 1.70 Å long, and changing most at 1.67) and −0.08 to +0.01 Å for Mg–O (1.97 to 2.15 Å long, and changing most at 1.98).", "For the three strongest lines, the sites with at least 15% of the kinetic energy are: O4 (73%) and O3 (15%) in the Ag line at 878 cm⁻¹; O3 (59%) in the Ag line at 845 cm⁻¹; O2 (86%) in the Ag line at 905 cm⁻¹. An element's sites are numbered in the structure's order.", "A separate calculation of its harmonic spectrum, by frozen waves, found no imaginary mode at its own wavevectors.", "The remaining notes are on the crystal's structure and ground state.", "The crystal lies 7 meV per atom above another structure of this formula, one from the Materials Project in space group I-4."]}, "run_times": {"this_property": ["r²SCAN DFPT Γ-point phonons, permittivity and Born charges with their ground state (26 atoms, 36 k-points, further k-points of its own for the field's response): 2.1 min on 16 vCPUs (Intel Xeon).", "r²SCAN DFPT Raman tensors and χ⁽²⁾ with their ground state (26 atoms, 12 k-points, 45-point k-mesh for the density and further k-points of its own for the field's response): 70 s on 16 vCPUs (Intel Xeon).", "Together these used 52 vCPU-minutes."]}}